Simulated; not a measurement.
{"formula": "Tl2Co3ScF12", "space_group": "C2/m", "property": "band gap", "method": {"name": "HSE06, without phonons or spin–orbit coupling", "program": "dft", "known_error": "In our tests HSE06 left no gap in two magnets that are measured to have one of about 1 eV or more."}, "notes": ["The calculation keeps the crystal's symmetry, so it could miss a gap that needs orbitals or charges to order, or atoms to pair.", "The remaining notes are on the crystal's structure and ground state.", "r²SCAN+U can choose the wrong magnetic order, or give one to a crystal that really has none.", "With a U, an order of the d orbitals can distort a crystal far more than it really does."], "caution": "The crystal's structure or ground state is in some doubt; see the notes after the results.", "values": {"band_gap_eV": 0.0, "sizes_of_the_largest_moments_within_atomic_spheres_μB": {"Co": 2.87, "F": 0.12}}, "structure": {"cell": {"a": 12.771, "b": 7.331, "c": 7.504, "beta": 124.54}, "sites": [["Tl", "4i", 0.3452, 0, 0.6938], ["Co", "2a", 0, 0, 0], ["Co", "4e", 0.25, 0.25, 0], ["Sc", "2c", 0, 0, 0.5], ["F", "4i", 0.0669, 0, 0.3132], ["F", "4i", 0.3142, 0, 0.0488], ["F", "8j", 0.1216, 0.1966, 0.0621], ["F", "8j", 0.1331, 0.1898, 0.6815]], "relaxed_in": "r²SCAN+U (U = 2.3 eV on Co)", "starting_structure": "a calculated one from the Alexandria database"}, "ground_state": {"method": "r²SCAN+U", "program": "dft", "energy_above_hull_meV_per_atom": 50, "band_gap_eV": 0.0, "band_gap_with_spin_orbit_eV": 0.0, "magnetic_order": "ferrimagnetic", "kind_of_order_is_decided_in_this_method": false}, "notes_on_the_results": {"notes": ["It isn't counted as a half-metal in HSE06: the majority spin has a gap of 3.68 eV, but the Fermi level lies at or beyond its lower edge.", "The remaining notes are on the crystal's structure and ground state.", "The crystal's relaxation moved far from the starting structure.", "The crystal's relaxation began in space group R-3m with 18 atoms in the primitive cell, and didn't keep that symmetry.", "The magnetic order is undecided, since the lowest states are too close to rank with confidence.", "The ground state's Fermi level lies about 0.4 eV above a gap of about 0.5 eV, with 2 electrons between them for every 18 atoms, and about 0.1 eV below a gap of about 2.7 eV, with 1 hole between them for every 18 atoms.", "The crystal comes out as a metal with its U, which suits insulators: a U favours moments, and an order of charges or orbitals that would open a gap can be missed."]}, "run_times": {"this_property": ["HSE06 single point with band energies (18 atoms, 60 k-points, bands at 7 k-points, spin-polarised): 1.9 min on 16 vCPUs (Intel Xeon).", "HSE06 single point with band energies (18 atoms, 60 k-points, bands at 7 k-points, spin-polarised): 81 s on 32 vCPUs (Intel Xeon).", "PBEsol+U single point, 2 runs (18 atoms, 2×2×2 k-mesh, spin-polarised): 13 s each on 4 vCPUs (Intel Xeon).", "PBEsol+U search for the lowest filling of the orbitals (18 atoms, 2×2×2 k-mesh, spin-polarised, light settings): 5.5 min on 4 vCPUs (Intel Xeon).", "Together these used 97 vCPU-minutes."]}}